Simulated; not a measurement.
{"formula": "EuYb2SbBr3", "space_group": "P4/mmm", "property": "electric field gradients and quadrupole couplings", "method": {"name": "r²SCAN+rVV10", "program": "dft", "known_error": "In our tests on 74 crystals, none a known magnet or with a U, 83 quadrupole couplings lay typically 10% from the measured ones, but small ones can be far off, and in four salts with nearly degenerate d orbitals Fe's Mössbauer splittings were mostly 1.6 to 3 times too large."}, "notes": ["The gradients are for atoms at rest. Vzz is the tensor's principal value of largest size. A coupling is the size of eQVzz/h, for the isotope's tabulated quadrupole moment Q (Stone, IAEA, INDC(NDS)-0833, 2021). A site's number counts its element's sites in the structure's order.", "Spin–orbit coupling is left out, which can move the gradients at and beside Eu, Yb and Sb. In our tests it moved some heavy elements' by next to nothing, and Bi's in Bi₂Se₃ by over half.", "We haven't compared a gradient at Eu with measurement, so the known error doesn't cover it.", "The gradients are those of the magnetic state, whose order, uneven filling of the orbitals or slight distortion can give a site a gradient or an asymmetry that the structure's symmetry forbids. Where it makes a site's atoms differ, the largest is given. An NQR line leaves out the hyperfine field of that order, which would split it.", "The remaining notes are on the crystal's structure and ground state.", "r²SCAN can make the volume of a compound of divalent Eu 5% too small. r²SCAN binds trivalent Yb too weakly, by about 0.6 eV for each Yb atom beyond its usual error, and divalent YbCl₂ by 0.4, in our tests against measurement."], "caution": "Some of these results are doubtful; see the notes after them.", "values": {"sites": {"Eu": {"Vzz_1e21_V_per_m2": -16.8, "asymmetry": 0.0, "isotope": "151Eu", "quadrupole_coupling_size_MHz": 366, "highest_NQR_line_MHz": 110}, "Yb": {"Vzz_1e21_V_per_m2": null}, "Sb": {"Vzz_1e21_V_per_m2": -4.09, "asymmetry": 0.0, "isotope": "121Sb", "quadrupole_coupling_size_MHz": 53.7, "highest_NQR_line_MHz": 16.1}, "Br1": {"Vzz_1e21_V_per_m2": -12.4, "asymmetry": 0.0, "Vzz_axis": "along c", "isotope": "79Br", "quadrupole_coupling_size_MHz": 92.7, "highest_NQR_line_MHz": 46.3}, "Br2": {"Vzz_1e21_V_per_m2": -10.8, "asymmetry": 0.66, "Vzz_axis": "at right angles to c", "isotope": "79Br", "quadrupole_coupling_size_MHz": 80.7, "highest_NQR_line_MHz": 43.1}}}, "structure": {"cell": {"a": 6.049, "c": 6.157}, "sites": [["Eu", "1a", 0, 0, 0], ["Yb", "2e", 0, 0.5, 0.5], ["Sb", "1b", 0, 0, 0.5], ["Br", "1d", 0.5, 0.5, 0.5], ["Br", "2f", 0, 0.5, 0]], "relaxed_in": "r²SCAN+rVV10", "starting_structure": "a calculated one from the Open Quantum Materials Database"}, "ground_state": {"method": "r²SCAN+rVV10", "program": "dft", "energy_above_hull_meV_per_atom": 57, "magnetic_order": "ferromagnetic", "kind_of_order_is_decided_in_this_method": false}, "notes_on_the_results": {"notes": ["In 10²¹ V/m², Vzz comes out as −22.2 (asymmetry 0.12) at Yb. That isn't given as a value, since the f shell may be partly filled, and this calculation can't be relied on for which of its orbitals are filled.", "By Löwdin's projections, Br1's p orbital along the axis of Vzz holds 1.83 electrons, and the two across it 1.75 each on average; Br2's p orbital along the axis of Vzz holds 1.84 electrons, and the two across it 1.75 each on average. These counts move charge from anions to cations, so they compare only between sites with like neighbours, and to about 0.03 electron. In our tests an imbalance of under 0.2 electron followed the gradient poorly.", "At Eu and Sb, a coarser mesh of k-points may change the gradient by up to a quarter, or by 0.04 × 10²¹ V/m² where it is small.", "The remaining notes are on the crystal's structure and ground state.", "The magnetic order is undecided, since the lowest states are too close to rank with confidence.", "r²SCAN puts europium's and ytterbium's filled 4f states too high, which often closes a gap, and then makes its magnetic order unreliable. In that functional the crystal's electrons nearly fill whole bands, so the real one may well be a semiconductor.", "Spin–orbit coupling takes the ground state's density of states at the Fermi level from 0.09 to 5.02 per eV per atom. So large a change may come from a sharp peak, and is then unreliable.", "r²SCAN+rVV10 can choose the wrong magnetic order in a metal."]}, "run_times": {"this_property": ["r²SCAN+rVV10 single point with electric field gradients, 2 runs (7 atoms, spin-polarised): 69 s (864 k-points) and 94 s (1,764 k-points) on 16 vCPUs (Intel Xeon).", "r²SCAN+rVV10 single point (7 atoms, 392 k-points, spin-polarised): 25 s on 16 vCPUs (AMD EPYC).", "Together these used 50 vCPU-minutes."]}}